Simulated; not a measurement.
{"step": "CH2CNH* → CH2CN* + H*", "face": "RuAl(100)", "about": "Part of a network of reactions for the thermal atomic layer deposition of RuAl on itself. The slab was cut from the crystal at rev-vdW-DF2's lattice (a = 2.993 Å), and is 8.8 Å thick, with its lowest 57% of atoms held and Al outermost. In rev-vdW-DF2 it had the lowest surface energy of 8 endings of 5 low-index faces that aren't polar, each in its smallest cell, at chemical potentials midway between those of the film's equilibria with its two neighbouring solids. In rev-vdW-DF2's tests of this slab with Cl, CO and an adatom, a finer k-mesh than the energies' moved an energy of adsorption by up to 0.02 eV (0.9%), a wider cell (where the site was the same) by 0.02 eV (0.9%), and more held layers by 0.02 eV (1.2%), where the percentages are of those energies' mean size.", "method": "Plane-wave PAW DFT in our DFT code. rev-vdW-DF2 made the structures and vibrations, from starts that learned potentials proposed, and r²SCAN+rVV10, optB88-vdW and RPBE are single points on those structures. optB88-vdW is close kin to rev-vdW-DF2, so their agreement shows little, and RPBE has no dispersion, so it binds large fragments too weakly. A star marks what is adsorbed. Each fragment is alone in its cell on a clean face, where a film that grows is crowded and rough. Energies are electronic, with no zero-point energy unless they say so. The slab is Al48Ru36, with its lowest 48 atoms held, in a cell of 1.07 nm² by 27.5 Å, with a dipole correction. Its k-mesh is 2×2 shifted for structures and 3×3 for energies, which are extrapolated from a Gaussian smearing of 0.2 eV. Each energy had a search for lower electronic states. rev-vdW-DF2's also tested for a magnet, and the other methods have spin only where it found one. Wavenumbers are with the slab held still, so by the reduced mass the stretch of a bond to one of its atoms is too low, by up to about half where that atom is much the lighter. Reactants and products are each at their lowest found, and apart, from runs that aren't among those timed here. Free molecules and solids were relaxed in rev-vdW-DF2 too, in cells and meshes of their own, and each method has one cutoff for them and the slab. Atoms count as bonded within 1.22 times the sum of their covalent radii plus 0.1 Å, and hollows of different stacking aren't told apart.", "search": "The learned potential PET-MAD began 18 scans and 40 guesses with the bonds half made, and refined the lowest, which it also tried at 24 other places. Another learned potential climbed from 32 copies of the lowest tops. DFT tried 3 of the lowest paths, and a lower one may exist. Moves between sites and conformers are taken to be faster than the step. One calculator jumped between all these structures, which is the likely cause of any warning on its trajectory's energy.", "known_errors": ["Against 15 barriers of small molecules on Ru, Rh, Ir and NiAl, derived from measurements (three are those of functionals that match molecular beams, one of them RPBE), the mean absolute error was 0.41 eV (46% of the mean size) in rev-vdW-DF2, 0.50 (55%) in r²SCAN+rVV10, 0.35 (39%) in optB88-vdW and 0.16 (18%) in RPBE. On average rev-vdW-DF2 put the 7 from the gas 0.56 eV (77%) too low, the 5 splittings on the surface 0.29 eV (31%) too low and the 3 recombinations 0.28 eV (22%) too high. In rev-vdW-DF2, 29 differences between them of over 0.2 eV (0.87 on average) were 58% off, and 86% had the right sign. So rev-vdW-DF2 missed our pass mark (0.2 eV and 25%, with differences under 50% off and 85% right in sign). RPBE met it. Trends between faces are barely tested. No measured case had a halogen, a precursor or a large ligand, or was on Mo or a silicide.", "A random 162 steps were searched again on PET-MAD alone, about three times as hard and from another seed. In rev-vdW-DF2 its top was over 0.1 eV lower (about 14% of a typical barrier) in 24, and that much higher in 11. Only 10 of the lower ones were converged saddles that lead to the products, and those were at most 0.5 eV lower.", "As a test of the program alone, VASP made r²SCAN+rVV10 single points on the same structures for 1099 steps of smaller fragments without spin. Its barriers differed from our DFT code's by a mean 0.004 eV (0.6% of their mean size), and by at most 0.03."], "outcome": "The top is a saddle that was converged on DFT's forces, with a negative curvature along its mode. DFT relaxations from its two sides gave the structures before and after it. Those could stop at 0.05 eV/Å, so either may be a shelf and no true minimum.", "top_above_the_reactants_eV": {"rev-vdW-DF2": 1.6, "r²SCAN+rVV10": 1.78, "optB88-vdW": 1.58, "RPBE": 1.66, "range": "0.20 eV, 12% of their mean size (0.20 eV without RPBE)"}, "top_above_the_free_molecule_eV": {"rev-vdW-DF2": -0.85, "r²SCAN+rVV10": -0.65, "optB88-vdW": -0.95, "RPBE": -0.11, "range": "0.84 eV, 131% of their mean size (0.30 eV without RPBE)", "signs": "agree"}, "reaction_energy_eV": {"rev-vdW-DF2": 0.09, "r²SCAN+rVV10": 0.16, "optB88-vdW": 0.04, "RPBE": 0.26, "range": "0.22 eV, 160% of their mean size (0.12 eV without RPBE)", "signs": "agree"}, "rates": {"about": "By transition-state theory, at kT/h over the highest in free energy of the top and the two sides, with no tunnelling, diffusion or count of equivalent paths. Where two fragments meet, a constant is per site, and is to be multiplied by both coverages. The adsorbate's atoms vibrate harmonically on a rigid slab, with imaginary modes and those under 50 cm⁻¹ raised to that, which understates the entropy of what is loosely bound.", "°C": [200, 300, 400], "forward": {"rev-vdW-DF2_zero_point_change_to_the_top_eV": -0.21, "rev-vdW-DF2_prefactor_over_the_top_at_300_°C_per_s": "2.5e+13", "log10_rate_constant_per_s": {"rev-vdW-DF2": [-1.5, 1.2, 3.1], "r²SCAN+rVV10": [-3.4, -0.4, 1.8], "optB88-vdW": [-1.3, 1.4, 3.2], "RPBE": [-2.1, 0.7, 2.6], "range": [2.1, 1.8, 1.4], "range_without_RPBE": [2.1, 1.8, 1.4]}}, "backward": {"rev-vdW-DF2_zero_point_change_to_the_top_eV": -0.08, "rev-vdW-DF2_prefactor_over_the_top_at_300_°C_per_s": "3.7e+13", "log10_rate_constant_per_s": {"rev-vdW-DF2": [-1.8, 1.0, 2.9], "r²SCAN+rVV10": [-2.9, 0.1, 2.1], "optB88-vdW": [-2.1, 0.7, 2.7], "RPBE": [-0.7, 1.9, 3.7], "range": [2.2, 1.8, 1.6], "range_without_RPBE": [1.1, 0.9, 0.8]}}, "from_the_gas": {"about": "Of an ideal gas that is trapped at every collision, and then either leaves or takes this step, on 15 sites a nm².", "collisions_per_site_and_s_at_10_Pa": [13000.0, 11000.0, 11000.0], "log10_chance_per_collision": {"rev-vdW-DF2": [0.0, 0.0, 0.0], "r²SCAN+rVV10": [0.0, 0.0, 0.0], "optB88-vdW": [0.0, 0.0, 0.0], "RPBE": [-2.5, -2.9, -3.0], "range": [2.5, 2.9, 3.0], "range_without_RPBE": [0.0, 0.0, 0.0]}}}, "in_rev-vdW-DF2": {"apart": {"CH2CNH*": "C to 1 Al (×2); N to 1 Al", "CH2CN*": "C to 1 Al; C to 2 Al; N to 2 Al and 1 Ru", "H*": "H to 1 Al"}, "along_the_path": {"before": {"eV_against_the_top_on_the_structures_mesh": -1.59, "parting_N5–H6_Å": 1.03, "bonded": "C to 1 Al (×2); N to 1 Al"}, "top": {"eV_against_the_top_on_the_structures_mesh": 0.0, "parting_N5–H6_Å": 1.74, "bonded": "C to 1 Al (×2); N to 1 Al; H to 1 Al"}, "after": {"eV_against_the_top_on_the_structures_mesh": -1.02, "parting_N5–H6_Å": 2.89, "bonded": "C to 1 Al; N to 1 Al; H to 1 Al"}}, "at_the_top": {"bonds_to_the_slab_Å": {"C1–Al(s)": [2.13], "C4–Al(s)": [2.25], "N5–Al(s)": [1.99], "H6–Al(s)": [1.75]}, "own_bonds_Å": {"C1–H2": 1.1, "C1–H3": 1.1, "C1–C4": 1.43, "C4–N5": 1.26}, "bader_charge_e": -1.96, "bader_charges_e": {"C1": -0.47, "H2": 0.01, "H3": 0.02, "C4": 0.26, "N5": -1.32, "H6": -0.46}, "work_function_eV": {"clean": 3.36, "with_it": 3.83}, "largest_move_of_a_slab_atom_Å": 0.22, "wavenumbers_cm-1": "869i 133 172 213 226 326 473 492 682 728 856 980 1036 1211 1378 1589 2937 3044", "structure_Å": "C1 0.00 0.00 2.24; H2 0.78 -0.68 2.60; H3 -0.15 0.89 2.87; C4 -1.23 -0.63 1.86; N5 -2.39 -0.17 1.72; H6 -2.30 1.57 1.77; Al(s) 0.53 0.45 0.22; Al(s) -1.14 -2.02 0.10; Al(s) -3.53 -0.35 0.10; Al(s) -2.00 2.15 0.15"}}, "notes": ["No barrier was sought between the gas and its adsorbed state."], "run_times": ["a search for a fragment's poses with the learned potential PET-MAD (90 atoms): 422 s on 16 vCPUs (Intel Xeon).", "a search for a step's saddles with the learned potential PET-MAD (90 atoms): 649 s on 16 vCPUs (Intel Xeon).", "rev-vdW-DF2 search for a saddle and its ends in our DFT code, with the learned potential PET-MAD choosing the steps, 2 runs (90 atoms): 519 to 2,565 s each on 16 vCPUs (AMD EPYC, Intel Xeon).", "rev-vdW-DF2 relaxation of a slab in our DFT code (84 atoms): 28 s on 16 vCPUs (AMD EPYC).", "rev-vdW-DF2 single point on a slab in our DFT code, with a search for lower electronic states, 3 runs (84 to 90 atoms): 16 to 1,675 s each on 16 vCPUs (AMD EPYC, Intel Xeon).", "r²SCAN+rVV10 single point on a slab in our DFT code, with a search for lower electronic states, 2 runs (84 to 90 atoms): 105 to 296 s each on 16 vCPUs (AMD EPYC, Intel Xeon).", "optB88-vdW single point on a slab in our DFT code, with a search for lower electronic states, 2 runs (84 to 90 atoms): 30 to 47 s each on 16 vCPUs (AMD EPYC).", "RPBE single point on a slab in our DFT code, with a search for lower electronic states, 2 runs (84 to 90 atoms): 25 to 32 s each on 16 vCPUs (AMD EPYC).", "searches for saddles and their ends with a learned potential, and not DFT (90 atoms): 21 s on one shared H100.", "rev-vdW-DF2 force constants of an adsorbate by finite differences in our DFT code (90 atoms): 807 s on 16 vCPUs (Intel Xeon)."]}